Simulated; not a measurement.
{"formula": "Ag2BiSbSe4", "space_group": "I-4m2", "property": "band gap", "method": {"name": "HSE06, without phonons or spin–orbit coupling, but for the values that name the coupling", "program": "dft", "known_error": "In our tests HSE06 closed several narrow gaps, of up to 0.3 eV, and an optical one of 0.75 eV. A zero can also be false where the real crystal has a lower symmetry."}, "notes": ["The calculation keeps the crystal's symmetry, so it could miss a gap that needs orbitals or charges to order, or atoms to pair.", "The remaining notes are on the crystal's structure and ground state.", "r²SCAN puts Cu's and Ag's filled d levels too high, so such a compound's gap is typically 0.6 to 1.1 eV too narrow, and can close."], "structure": {"cell": {"a": 5.76, "c": 11.784}, "sites": [["Ag", "2a", 0, 0, 0], ["Ag", "2c", 0, 0.5, 0.25], ["Bi", "2b", 0, 0, 0.5], ["Sb", "2d", 0, 0.5, 0.75], ["Se", "4e", 0, 0, 0.2494], ["Se", "4f", 0, 0.5, 0.5065]], "relaxed_in": "r²SCAN", "starting_structure": "a calculated one from the Materials Project"}, "values": {"band_gap_eV": 0.0, "band_gap_with_spin_orbit_eV": 0.0}, "ground_state": {"method": "r²SCAN", "program": "dft", "energy_above_hull_meV_per_atom": 49, "band_gap_eV": 0.0, "band_gap_with_spin_orbit_eV": 0.0, "magnetic_order": "none"}, "notes_on_the_results": {"notes": ["The valence and conduction bands overlap, by at least 0.10 eV.", "When HSE06 is made self-consistent with spin–orbit coupling, any gap is still under 0.05 eV.", "The remaining notes are on the crystal's structure and ground state.", "Spin–orbit coupling takes the ground state's density of states at the Fermi level from 0.08 to 0.13 per eV per atom."]}, "run_times": {"this_property": ["HSE06 single point with band energies (8 atoms, 75 k-points, bands at 10 k-points): 32 s on 16 vCPUs (AMD EPYC).", "HSE06 single point (8 atoms, 75 k-points): 21 s on 16 vCPUs (AMD EPYC).", "HSE06+SOC single point with band energies (8 atoms, 75 k-points, bands at 4 k-points): 99 s on 32 vCPUs (AMD EPYC).", "Together these used 67 vCPU-minutes."]}}